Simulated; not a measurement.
{"formula": "GaAlAs2", "space_group": "I-42d", "property": "point defect", "of": {"defect": "interstitial H"}, "method": {"name": "HSE06 supercell at one k-point, with the atoms held where r²SCAN left them after a search in PBEsol, and corrected for its size", "program": "VASP 6.6.1, with our DFT code for the band gap and the permittivities, and pydefect 0.10.1 for the correction", "known_error": "Hydrogen's levels were 0.09 eV from measured ones on average in eight semiconductors."}, "notes": ["Charges from +1 to −1 were calculated, in a supercell of 48 atoms whose images lie 10.6 Å apart. There, at one mean-value k-point, away from Γ, VASP relaxed ten defect structures with PBEsol, and then, with r²SCAN, the best at each charge that the defect held. A relaxation stops, often at its first step in the second functional, once it is predicted to gain under 4 meV more in the first or 8 meV in the second, and that gain is counted. One that runs out of steps may have up to 50 meV left. The size correction (after Kumagai and Oba) uses a static permittivity of 11.7.", "Only its likeliest places were calculated, so a lower one may have been missed. Only the nearest neighbours are listed, so longer bonds may be left out.", "The remaining notes are on the crystal's structure and ground state.", "The gap in r²SCAN is typically 20 to 30% too narrow, by our tests."], "caution": "Some of these results are doubtful; see the notes after them.", "values": {"host_band_gap_eV": 2.08, "stable_charges": [1, -1], "transition_levels": [{"charges": "+1/-1", "above_valence_band_eV": 0.9, "below_conduction_band_eV": 1.18}]}, "structure": {"cell": {"a": 5.672, "c": 11.349}, "sites": [["Ga", "4a", 0, 0, 0], ["Al", "4b", 0, 0, 0.5], ["As", "8d", 0.2501, 0.25, 0.125]], "relaxed_in": "r²SCAN", "starting_structure": "a calculated one from the Alexandria database"}, "ground_state": {"method": "r²SCAN", "program": "our DFT code", "energy_above_hull_meV_per_atom": 4, "magnetic_order": "none"}, "notes_on_the_results": {"notes": ["VASP then ran HSE06 on four of the defect's structures and on the perfect cell, with the atoms held. Those are the states that were stable in r²SCAN or might become so, and the hybrid hasn't tested any other charge. The valence-band top is the perfect cell's highest level, moved by r²SCAN's step from its k-point to the true top, and the gap of 2.1 eV is HSE06's by our DFT code.", "As the Fermi level rises through the gap, the defect's charge goes from +1 to −1. (+1/−1) lies 0.90 eV above the valence-band top and 1.18 eV below the conduction-band bottom. It takes more than one electron at once (negative U), and there the charge 0 lies 0.54 eV higher.", "Counting from the valence-band top, the study from r²SCAN's energies, in the same gap, has (+1/−1) at 0.80 eV.", "At a charge of +1, it has 1 As at 1.51 Å and 1 Al at 1.82 Å. At a charge of −1, it has 2 Al at 1.80 to 1.84 Å.", "Another form of this crystal is 1 meV per atom lower, so this one may be unstable to a distortion that this supercell can't hold."]}, "run_times": {"this_property": ["Our DFT code, r²SCAN single point (8 atoms, 75 k-points): 6 s on 4 vCPUs (AMD EPYC).", "Our DFT code, HSE06 single point with band energies (8 atoms, 75 k-points, bands at 3 k-points): 44 s on 16 vCPUs (AMD EPYC).", "Our DFT code, r²SCAN single point with band energies (8 atoms, 5×5×5 k-mesh, bands at 4 k-points): 7 s on 4 vCPUs (AMD EPYC).", "Our DFT code, r²SCAN DFPT Γ-point phonons, permittivity and Born charges with their ground state (8 atoms, 75 k-points, 7×7×7 k-mesh for the density and further k-points of its own for the field's response): 45 s on 16 vCPUs (AMD EPYC).", "pydefect, finite-size charge corrections, 20 runs: 2 to 3 s each on 4 vCPUs (AMD EPYC), summing to 51 s.", "Its runs, timed or not, include those on the perfect crystal, and the semilocal search for the defect's structures."]}}